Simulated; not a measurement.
{"material": "amorphous Mg₂Sc₂O₅ on 4H-SiC", "family": "amorphous insulators on GaN and silicon carbide", "design": {"channel": "4H-SiC", "host": "Mg", "guest": "Sc", "share": 0.5, "nitrogen": 0}, "what": "one periodic stack of amorphous Mg₂Sc₂O₅ and 4H-SiC(0001), with two interfaces", "formula": "Mg24Sc24C120H24O72Si120", "method": "Quenched from the melt with the learned potential PET-MAD, and partly relaxed in r²SCAN with the channel's inner planes held. The barriers use this stack's line-up, HSE06 edges for the channel, and dielectric-dependent PBE0 edges for the vibrating glass. The channel is two mirrored halves, whose backs are capped with hydrogen and face each other across a gap.", "check_against_measurements": {"summary": "Barriers for holes were compared with 18 photoemission values from three groups, mostly of simple oxides on GaN. A change of insulator within one group's values was 0.63 eV off, against 1.03 eV for predicting no change, but among the metal oxides alone it was hardly better than predicting no change. Barriers for electrons failed the same check (1.6 eV off, no better than no change), and oxynitrides, the interface's own dipole and the other properties are unchecked.", "properties": {"barrier for holes": {"bar": "missed, with an error in a change of 0.63 eV, where 0.5 was allowed and predicting no change gives 1.03", "least_change_taken_as_resolved": "0.65 eV"}}, "failed": {"barrier for electrons": "an error in a change of 1.63 eV, against a bar of 0.50 and 1.60 for predicting no change"}}, "known_limit": "Against 12 measured cases on GaN and SiC, ten of this method's conduction edges were within about 0.8 eV, as often high as low. MgO's was about 3 eV too low, and that of an oxide of Al and Ti 1.5 eV too high. So a change in the barrier for electrons between insulators was no better than predicting none.", "caveats": ["By our own rule, a cell is partly crystallised if its cations' strongest Bragg peak is over half a perfect crystal's. Glassy ones have 0.15 to 0.4 of it, and some lie between.", "The hybrid's gaps of these glasses can miss those of real films by about 2 eV either way. Silica's is 9.9 eV against a measured 8.9 (Afanas'ev and Stesmans, 2000), and MgO's barriers on GaN are 2.3 eV for holes and 0.1 for electrons, against a measured 1.2 and 2.8 (Supardan and colleagues, 2019)."], "quench_ps": 13.8, "partly_crystallised": false, "strongest_bragg_peak_of_the_cations": 0.303, "barriers_ev": {"electrons": 0.723, "holes": 1.908}, "r2scan_gap_at_one_k_point_ev": 2.697, "largest_force_left_ev_angstrom": 0.07, "structure_from_learned_potential": {"lattice_angstrom": [[9.228, 5.328, 0.0], [-9.228, 5.328, 0.0], [0.0, 0.0, 45.661]], "sites_fractional": [["Si", 0.9981, 0.5026, 0.5998], ["Si", 0.1642, 0.8377, 0.5987], ["Si", 0.9986, 0.004, 0.6004], ["Si", 0.1638, 0.3356, 0.601], ["Si", 0.3316, 0.6692, 0.6], ["Si", 0.3296, 0.1688, 0.6011], ["Si", 0.499, 0.5034, 0.601], ["Si", 0.6626, 0.8356, 0.6006], ["Si", 0.5018, 0.0045, 0.5998], ["Si", 0.6658, 0.3386, 0.6008], ["Si", 0.8299, 0.669, 0.5993], ["Si", 0.83, 0.169, 0.6012], ["C", 0.1653, 0.6694, 0.5864], ["C", 0.3332, 0.0035, 0.5867], ["C", 0.1644, 0.1696, 0.5866], ["C", 0.3314, 0.5019, 0.5871], ["C", 0.4977, 0.8352, 0.5863], ["C", 0.4975, 0.3357, 0.5873], ["C", 0.6635, 0.6691, 0.5864], ["C", 0.8306, 0.0024, 0.5871], ["C", 0.6665, 0.1713, 0.5867], ["C", 0.8326, 0.5033, 0.5861], ["C", 0.9976, 0.8367, 0.5861], ["C", 0.9975, 0.3349, 0.587], ["Si", 0.1664, 0.667, 0.5449], ["Si", 0.3335, 0.0009, 0.5451], ["Si", 0.1662, 0.1673, 0.5452], ["Si", 0.3331, 0.5001, 0.5453], ["Si", 0.4996, 0.8334, 0.545], ["Si", 0.4995, 0.3338, 0.5455], ["Si", 0.6658, 0.6669, 0.5451], ["Si", 0.8329, 0.0005, 0.5454], ["Si", 0.6669, 0.1676, 0.5452], ["Si", 0.8331, 0.5004, 0.5449], ["Si", 0.9995, 0.834, 0.5448], ["Si", 0.9994, 0.3332, 0.5453], ["C", 0.1667, 0.5, 0.5314], ["C", 0.3333, 0.8333, 0.5314], ["C", 0.1667, 1.0, 0.5314], ["C", 0.3333, 0.3333, 0.5314], ["C", 0.5, 0.6667, 0.5314], ["C", 0.5, 0.1667, 0.5314], ["C", 0.6667, 0.5, 0.5314], ["C", 0.8333, 0.8333, 0.5314], ["C", 0.6667, 1.0, 0.5314], ["C", 0.8333, 0.3333, 0.5314], ["C", 0.0, 0.6667, 0.5314], ["C", 0.0, 0.1667, 0.5314], ["Si", 0.1667, 0.5, 0.4899], ["Si", 0.3333, 0.8333, 0.4899], ["Si", 0.1667, 1.0, 0.4899], ["Si", 0.3333, 0.3333, 0.4899], ["Si", 0.5, 0.6667, 0.4899], ["Si", 0.5, 0.1667, 0.4899], ["Si", 0.6667, 0.5, 0.4899], ["Si", 0.8333, 0.8333, 0.4899], ["Si", 0.6667, 1.0, 0.4899], ["Si", 0.8333, 0.3333, 0.4899], ["Si", 0.0, 0.6667, 0.4899], ["Si", 0.0, 0.1667, 0.4899], ["C", 0.1667, 0.6667, 0.4761], ["C", 0.3333, 0.0, 0.4761], ["C", 0.1667, 0.1667, 0.4761], ["C", 0.3333, 0.5, 0.4761], ["C", 0.5, 0.8333, 0.4761], ["C", 0.5, 0.3333, 0.4761], ["C", 0.6667, 0.6667, 0.4761], ["C", 0.8333, 0.0, 0.4761], ["C", 0.6667, 0.1667, 0.4761], ["C", 0.8333, 0.5, 0.4761], ["C", 0.0, 0.8333, 0.4761], ["C", 0.0, 0.3333, 0.4761], ["Si", 0.1667, 0.6667, 0.4347], ["Si", 0.3333, 0.0, 0.4347], ["Si", 0.1667, 0.1667, 0.4347], ["Si", 0.3333, 0.5, 0.4347], ["Si", 0.5, 0.8333, 0.4347], ["Si", 0.5, 0.3333, 0.4347], ["Si", 0.6667, 0.6667, 0.4347], ["Si", 0.8333, 0.0, 0.4347], ["Si", 0.6667, 0.1667, 0.4347], ["Si", 0.8333, 0.5, 0.4347], ["Si", 0.0, 0.8333, 0.4347], ["Si", 0.0, 0.3333, 0.4347], ["C", 1.0, 0.5, 0.4211], ["C", 0.1667, 0.8333, 0.4211], ["C", 0.0, 0.0, 0.4211], ["C", 0.1667, 0.3333, 0.4211], ["C", 0.3333, 0.6667, 0.4211], ["C", 0.3333, 0.1667, 0.4211], ["C", 0.5, 0.5, 0.4211], ["C", 0.6667, 0.8333, 0.4211], ["C", 0.5, 1.0, 0.4211], ["C", 0.6667, 0.3333, 0.4211], ["C", 0.8333, 0.6667, 0.4211], ["C", 0.8333, 0.1667, 0.4211], ["Si", 1.0, 0.5, 0.3796], ["Si", 0.1667, 0.8333, 0.3796], ["Si", 0.0, 0.0, 0.3796], ["Si", 0.1667, 0.3333, 0.3796], ["Si", 0.3333, 0.6667, 0.3796], ["Si", 0.3333, 0.1667, 0.3796], ["Si", 0.5, 0.5, 0.3796], ["Si", 0.6667, 0.8333, 0.3796], ["Si", 0.5, 1.0, 0.3796], ["Si", 0.6667, 0.3333, 0.3796], ["Si", 0.8333, 0.6667, 0.3796], ["Si", 0.8333, 0.1667, 0.3796], ["C", 0.1667, 0.6667, 0.3658], ["C", 0.3333, 0.0, 0.3658], ["C", 0.1667, 0.1667, 0.3658], ["C", 0.3333, 0.5, 0.3658], ["C", 0.5, 0.8333, 0.3658], ["C", 0.5, 0.3333, 0.3658], ["C", 0.6667, 0.6667, 0.3658], ["C", 0.8333, 0.0, 0.3658], ["C", 0.6667, 0.1667, 0.3658], ["C", 0.8333, 0.5, 0.3658], ["C", 0.0, 0.8333, 0.3658], ["C", 0.0, 0.3333, 0.3658], ["H", 0.1667, 0.6667, 0.3424], ["H", 0.3333, 0.0, 0.3424], ["H", 0.1667, 0.1667, 0.3424], ["H", 0.3333, 0.5, 0.3424], ["H", 0.5, 0.8333, 0.3424], ["H", 0.5, 0.3333, 0.3424], ["H", 0.6667, 0.6667, 0.3424], ["H", 0.8333, 0.0, 0.3424], ["H", 0.6667, 0.1667, 0.3424], ["H", 0.8333, 0.5, 0.3424], ["H", 0.0, 0.8333, 0.3424], ["H", 0.0, 0.3333, 0.3424], ["Si", 0.0017, 0.5015, 0.9989], ["Si", 0.1704, 0.8371, 0.0018], ["Si", 0.0059, 0.0018, 0.0016], ["Si", 0.1727, 0.3366, 0.9975], ["Si", 0.335, 0.6682, 0.0003], ["Si", 0.3391, 0.1687, 0.0005], ["Si", 0.506, 0.505, 0.9988], ["Si", 0.6699, 0.836, 0.0007], ["Si", 0.5029, 0.0027, 0.0012], ["Si", 0.6695, 0.3351, 0.0001], ["Si", 0.8371, 0.6708, 0.9994], ["Si", 0.8372, 0.1677, 0.9992], ["C", 0.1679, 0.6672, 0.0134], ["C", 0.3373, 0.0026, 0.0148], ["C", 0.1719, 0.1702, 0.0133], ["C", 0.3376, 0.5026, 0.0131], ["C", 0.5024, 0.8349, 0.0138], ["C", 0.5038, 0.3371, 0.0131], ["C", 0.6708, 0.6699, 0.0134], ["C", 0.837, 0.0021, 0.0135], ["C", 0.6709, 0.1687, 0.0137], ["C", 0.8359, 0.5028, 0.0131], ["C", 0.0021, 0.8343, 0.0147], ["C", 0.0035, 0.3352, 0.0123], ["Si", 0.1665, 0.6661, 0.0551], ["Si", 0.334, 0.0006, 0.0557], ["Si", 0.1678, 0.1678, 0.055], ["Si", 0.3339, 0.5001, 0.0547], ["Si", 0.5003, 0.8333, 0.0553], ["Si", 0.5005, 0.3342, 0.0549], ["Si", 0.6673, 0.6671, 0.055], ["Si", 0.8338, 0.0006, 0.0552], ["Si", 0.6677, 0.1673, 0.0552], ["Si", 0.8338, 0.5005, 0.0548], ["Si", 0.9999, 0.8331, 0.0556], ["Si", 0.0007, 0.3338, 0.0544], ["C", 0.1667, 0.5, 0.0688], ["C", 0.3333, 0.8333, 0.0688], ["C", 0.1667, 1.0, 0.0688], ["C", 0.3333, 0.3333, 0.0688], ["C", 0.5, 0.6667, 0.0688], ["C", 0.5, 0.1667, 0.0688], ["C", 0.6667, 0.5, 0.0688], ["C", 0.8333, 0.8333, 0.0688], ["C", 0.6667, 1.0, 0.0688], ["C", 0.8333, 0.3333, 0.0688], ["C", 0.0, 0.6667, 0.0688], ["C", 0.0, 0.1667, 0.0688], ["Si", 0.1667, 0.5, 0.1103], ["Si", 0.3333, 0.8333, 0.1103], ["Si", 0.1667, 1.0, 0.1103], ["Si", 0.3333, 0.3333, 0.1103], ["Si", 0.5, 0.6667, 0.1103], ["Si", 0.5, 0.1667, 0.1103], ["Si", 0.6667, 0.5, 0.1103], ["Si", 0.8333, 0.8333, 0.1103], ["Si", 0.6667, 1.0, 0.1103], ["Si", 0.8333, 0.3333, 0.1103], ["Si", 0.0, 0.6667, 0.1103], ["Si", 0.0, 0.1667, 0.1103], ["C", 0.1667, 0.6667, 0.1241], ["C", 0.3333, 0.0, 0.1241], ["C", 0.1667, 0.1667, 0.1241], ["C", 0.3333, 0.5, 0.1241], ["C", 0.5, 0.8333, 0.1241], ["C", 0.5, 0.3333, 0.1241], ["C", 0.6667, 0.6667, 0.1241], ["C", 0.8333, 0.0, 0.1241], ["C", 0.6667, 0.1667, 0.1241], ["C", 0.8333, 0.5, 0.1241], ["C", 0.0, 0.8333, 0.1241], ["C", 0.0, 0.3333, 0.1241], ["Si", 0.1667, 0.6667, 0.1654], ["Si", 0.3333, 0.0, 0.1654], ["Si", 0.1667, 0.1667, 0.1654], ["Si", 0.3333, 0.5, 0.1654], ["Si", 0.5, 0.8333, 0.1654], ["Si", 0.5, 0.3333, 0.1654], ["Si", 0.6667, 0.6667, 0.1654], ["Si", 0.8333, 0.0, 0.1654], ["Si", 0.6667, 0.1667, 0.1654], ["Si", 0.8333, 0.5, 0.1654], ["Si", 0.0, 0.8333, 0.1654], ["Si", 0.0, 0.3333, 0.1654], ["C", 1.0, 0.5, 0.1791], ["C", 0.1667, 0.8333, 0.1791], ["C", 0.0, 0.0, 0.1791], ["C", 0.1667, 0.3333, 0.1791], ["C", 0.3333, 0.6667, 0.1791], ["C", 0.3333, 0.1667, 0.1791], ["C", 0.5, 0.5, 0.1791], ["C", 0.6667, 0.8333, 0.1791], ["C", 0.5, 1.0, 0.1791], ["C", 0.6667, 0.3333, 0.1791], ["C", 0.8333, 0.6667, 0.1791], ["C", 0.8333, 0.1667, 0.1791], ["Si", 1.0, 0.5, 0.2206], ["Si", 0.1667, 0.8333, 0.2206], ["Si", 0.0, 0.0, 0.2206], ["Si", 0.1667, 0.3333, 0.2206], ["Si", 0.3333, 0.6667, 0.2206], ["Si", 0.3333, 0.1667, 0.2206], ["Si", 0.5, 0.5, 0.2206], ["Si", 0.6667, 0.8333, 0.2206], ["Si", 0.5, 1.0, 0.2206], ["Si", 0.6667, 0.3333, 0.2206], ["Si", 0.8333, 0.6667, 0.2206], ["Si", 0.8333, 0.1667, 0.2206], ["C", 0.1667, 0.6667, 0.2344], ["C", 0.3333, 0.0, 0.2344], ["C", 0.1667, 0.1667, 0.2344], ["C", 0.3333, 0.5, 0.2344], ["C", 0.5, 0.8333, 0.2344], ["C", 0.5, 0.3333, 0.2344], ["C", 0.6667, 0.6667, 0.2344], ["C", 0.8333, 0.0, 0.2344], ["C", 0.6667, 0.1667, 0.2344], ["C", 0.8333, 0.5, 0.2344], ["C", 0.0, 0.8333, 0.2344], ["C", 0.0, 0.3333, 0.2344], ["H", 0.1667, 0.6667, 0.2578], ["H", 0.3333, 0.0, 0.2578], ["H", 0.1667, 0.1667, 0.2578], ["H", 0.3333, 0.5, 0.2578], ["H", 0.5, 0.8333, 0.2578], ["H", 0.5, 0.3333, 0.2578], ["H", 0.6667, 0.6667, 0.2578], ["H", 0.8333, 0.0, 0.2578], ["H", 0.6667, 0.1667, 0.2578], ["H", 0.8333, 0.5, 0.2578], ["H", 0.0, 0.8333, 0.2578], ["H", 0.0, 0.3333, 0.2578], ["Sc", 0.2947, 0.8474, 0.8819], ["Mg", 0.3471, 0.5086, 0.9433], ["O", 0.3725, 0.7455, 0.8572], ["O", 0.33, 0.2217, 0.7438], ["O", 0.501, 0.5092, 0.6373], ["O", 0.8088, 0.4026, 0.8023], ["Sc", 0.5013, 0.2136, 0.7172], ["O", 0.6726, 0.8442, 0.9639], ["O", 0.4958, 0.6742, 0.915], ["O", 0.6246, 0.4126, 0.8516], ["O", 0.9586, 0.4934, 0.7429], ["O", 0.8705, 0.9253, 0.7987], ["Sc", 0.2155, 0.2777, 0.8189], ["Mg", 0.0149, 0.679, 0.9445], ["Sc", 0.2671, 0.1689, 0.8762], ["O", 0.6638, 0.8084, 0.75], ["O", 0.7631, 0.6018, 0.9007], ["Sc", 0.3362, 0.8549, 0.6583], ["Mg", 0.9911, 0.1683, 0.6639], ["Mg", 0.17, 0.5166, 0.7548], ["O", 0.1867, 0.3468, 0.9624], ["Mg", 0.3505, 0.6556, 0.8152], ["O", 0.6763, 0.3538, 0.6361], ["Sc", 0.173, 0.0095, 0.9417], ["O", 0.4035, 0.2487, 0.8043], ["O", 0.8458, 0.5231, 0.6837], ["Mg", 0.6343, 0.388, 0.8926], ["Sc", 0.5623, 0.9188, 0.7602], ["Mg", 0.992, 0.6755, 0.6565], ["O", 0.5017, 0.0011, 0.965], ["Sc", 0.6645, 0.0194, 0.6703], ["O", 0.8375, 0.1626, 0.9626], ["Mg", 0.1521, 0.1968, 0.7277], ["Sc", 0.1589, 0.0038, 0.6677], ["O", 0.7128, 0.263, 0.9092], ["O", 0.7571, 0.1143, 0.7556], ["O", 0.1006, 0.091, 0.8442], ["O", 0.3281, 0.504, 0.6848], ["O", 0.9923, 0.5031, 0.9625], ["Sc", 0.98, 0.6601, 0.7159], ["O", 0.8415, 0.677, 0.9631], ["O", 0.4818, 0.8444, 0.6868], ["O", 0.4872, 0.9538, 0.9061], ["O", 0.9993, 0.2329, 0.8113], ["Mg", 0.8603, 0.008, 0.9437], ["O", 0.6117, 0.3484, 0.7499], ["O", 0.1567, 0.5888, 0.797], ["O", 0.6862, 0.1899, 0.6946], ["O", 0.5179, 0.5199, 0.9628], ["O", 0.0698, 0.3033, 0.7491], ["Mg", 0.8294, 0.8379, 0.6582], ["Mg", 0.6687, 0.5116, 0.6652], ["O", 0.0015, 0.5076, 0.636], ["Mg", 0.4916, 0.4771, 0.8326], ["O", 0.3296, 0.6726, 0.6365], ["O", 0.6584, 0.8361, 0.6366], ["Mg", 0.4593, 0.3938, 0.7701], ["Mg", 0.1216, 0.9285, 0.8319], ["Sc", 0.3142, 0.85, 0.7196], ["O", 0.1606, 0.8412, 0.6351], ["O", 0.1146, 0.8072, 0.9109], ["Sc", 0.7881, 0.4996, 0.7664], ["Sc", 0.8176, 0.3437, 0.6651], ["O", 0.8262, 0.1702, 0.6377], ["Mg", 0.6627, 0.1012, 0.884], ["O", 0.1636, 0.6868, 0.6858], ["Mg", 0.8379, 0.3285, 0.9441], ["O", 0.9843, 0.8271, 0.6853], ["Mg", 0.9843, 0.4061, 0.805], ["Mg", 0.341, 0.0937, 0.7738], ["O", 0.6687, 0.3236, 0.964], ["Mg", 0.7651, 0.6174, 0.8532], ["Sc", 0.5716, 0.789, 0.8712], ["O", 0.3479, 0.1562, 0.9643], ["O", 0.1599, 0.3381, 0.6371], ["Sc", 0.8058, 0.8388, 0.7189], ["O", 0.286, 0.9948, 0.8607], ["O", 0.6229, 0.6831, 0.8435], ["O", 0.4371, 0.2339, 0.9064], ["O", 0.6428, 0.5399, 0.7942], ["O", 0.1388, 0.8161, 0.7403], ["O", 0.9543, 0.7802, 0.8524], ["O", 0.1665, 0.8428, 0.9662], ["Mg", 0.2081, 0.7694, 0.7769], ["O", 0.3559, 0.4786, 0.8004], ["O", 0.5051, 0.3486, 0.6872], ["Sc", 0.9601, 0.8468, 0.8919], ["O", 0.4424, 0.0199, 0.7474], ["O", 0.1049, 0.0585, 0.9059], ["O", 0.7982, 0.8672, 0.9119], ["O", 0.8282, 0.6734, 0.635], ["O", 0.9874, 0.336, 0.6864], ["O", 0.8553, 0.6993, 0.7453], ["Sc", 0.5023, 0.6758, 0.6682], ["Sc", 0.9225, 0.1107, 0.7713], ["O", 0.8234, 0.9916, 0.6858], ["O", 0.9967, 0.0049, 0.6365], ["Sc", 0.5191, 0.1666, 0.9371], ["O", 0.1606, 0.1748, 0.6855], ["O", 0.7276, 0.9974, 0.8614], ["O", 0.3139, 0.1654, 0.6366], ["O", 0.3274, 0.9978, 0.6873], ["O", 0.0112, 0.0013, 0.9655], ["O", 0.5316, 0.8241, 0.7989], ["Sc", 0.498, 0.8342, 0.941], ["Mg", 0.8984, 0.0443, 0.8353], ["O", 0.3401, 0.6732, 0.9639], ["Sc", 0.6839, 0.6722, 0.933], ["Sc", 0.6732, 0.7499, 0.793], ["Mg", 0.0164, 0.877, 0.7651], ["O", 0.3344, 0.7247, 0.7498], ["O", 0.9858, 0.0106, 0.7416], ["Sc", 0.3422, 0.3353, 0.6653], ["Sc", 0.1578, 0.503, 0.6673], ["Mg", 0.8802, 0.2843, 0.7267], ["O", 0.3159, 0.356, 0.8564], ["Mg", 0.6146, 0.334, 0.8135], ["O", 0.6767, 0.6895, 0.6858], ["O", 0.1774, 0.9221, 0.7929], ["O", 0.5096, 0.0018, 0.6356]]}, "structure_after_r2scan": {"lattice_angstrom": [[9.228, 5.328, 0.0], [-9.228, 5.328, 0.0], [0.0, 0.0, 45.661]], "sites_fractional": [["Si", 0.9959, 0.4988, 0.5997], ["Si", 0.1622, 0.8342, 0.5987], ["Si", 0.9966, 0.0002, 0.6003], ["Si", 0.1618, 0.3319, 0.6008], ["Si", 0.3297, 0.6657, 0.5999], ["Si", 0.3274, 0.1651, 0.601], ["Si", 0.4968, 0.4996, 0.6008], ["Si", 0.6609, 0.8323, 0.6005], ["Si", 0.4999, 0.0012, 0.5998], ["Si", 0.6637, 0.335, 0.6005], ["Si", 0.8281, 0.6655, 0.5992], ["Si", 0.828, 0.1653, 0.6009], ["C", 0.1635, 0.6665, 0.5865], ["C", 0.3316, 0.0004, 0.5868], ["C", 0.1627, 0.1665, 0.5865], ["C", 0.3298, 0.4989, 0.5871], ["C", 0.4962, 0.8324, 0.5863], ["C", 0.4957, 0.3324, 0.5872], ["C", 0.6619, 0.6662, 0.5865], ["C", 0.8292, 0.9993, 0.5871], ["C", 0.6646, 0.168, 0.5867], ["C", 0.8309, 0.5002, 0.586], ["C", 0.9962, 0.8337, 0.5861], ["C", 0.9958, 0.3317, 0.5869], ["Si", 0.1661, 0.6665, 0.545], ["Si", 0.3333, 0.0004, 0.5452], ["Si", 0.1659, 0.1667, 0.5453], ["Si", 0.3328, 0.4996, 0.5454], ["Si", 0.4994, 0.8329, 0.545], ["Si", 0.4991, 0.3331, 0.5455], ["Si", 0.6655, 0.6664, 0.5451], ["Si", 0.8326, 0.9999, 0.5454], ["Si", 0.6665, 0.167, 0.5452], ["Si", 0.8329, 0.4999, 0.545], ["Si", 0.9993, 0.8335, 0.5449], ["Si", 0.999, 0.3326, 0.5453], ["C", 0.1667, 0.5, 0.5314], ["C", 0.3333, 0.8333, 0.5314], ["C", 0.1667, 1.0, 0.5314], ["C", 0.3333, 0.3333, 0.5314], ["C", 0.5, 0.6667, 0.5314], ["C", 0.5, 0.1667, 0.5314], ["C", 0.6667, 0.5, 0.5314], ["C", 0.8333, 0.8333, 0.5314], ["C", 0.6667, 1.0, 0.5314], ["C", 0.8333, 0.3333, 0.5314], ["C", 0.0, 0.6667, 0.5314], ["C", 0.0, 0.1667, 0.5314], ["Si", 0.1667, 0.5, 0.4899], ["Si", 0.3333, 0.8333, 0.4899], ["Si", 0.1667, 1.0, 0.4899], ["Si", 0.3333, 0.3333, 0.4899], ["Si", 0.5, 0.6667, 0.4899], ["Si", 0.5, 0.1667, 0.4899], ["Si", 0.6667, 0.5, 0.4899], ["Si", 0.8333, 0.8333, 0.4899], ["Si", 0.6667, 1.0, 0.4899], ["Si", 0.8333, 0.3333, 0.4899], ["Si", 0.0, 0.6667, 0.4899], ["Si", 0.0, 0.1667, 0.4899], ["C", 0.1667, 0.6667, 0.4761], ["C", 0.3333, 0.0, 0.4761], ["C", 0.1667, 0.1667, 0.4761], ["C", 0.3333, 0.5, 0.4761], ["C", 0.5, 0.8333, 0.4761], ["C", 0.5, 0.3333, 0.4761], ["C", 0.6667, 0.6667, 0.4761], ["C", 0.8333, 0.0, 0.4761], ["C", 0.6667, 0.1667, 0.4761], ["C", 0.8333, 0.5, 0.4761], ["C", 0.0, 0.8333, 0.4761], ["C", 0.0, 0.3333, 0.4761], ["Si", 0.1667, 0.6667, 0.4347], ["Si", 0.3333, 0.0, 0.4347], ["Si", 0.1667, 0.1667, 0.4347], ["Si", 0.3333, 0.5, 0.4347], ["Si", 0.5, 0.8333, 0.4347], ["Si", 0.5, 0.3333, 0.4347], ["Si", 0.6667, 0.6667, 0.4347], ["Si", 0.8333, 0.0, 0.4347], ["Si", 0.6667, 0.1667, 0.4347], ["Si", 0.8333, 0.5, 0.4347], ["Si", 0.0, 0.8333, 0.4347], ["Si", 0.0, 0.3333, 0.4347], ["C", 1.0, 0.5, 0.4211], ["C", 0.1667, 0.8333, 0.4211], ["C", 0.0, 0.0, 0.4211], ["C", 0.1667, 0.3333, 0.4211], ["C", 0.3333, 0.6667, 0.4211], ["C", 0.3333, 0.1667, 0.4211], ["C", 0.5, 0.5, 0.4211], ["C", 0.6667, 0.8333, 0.4211], ["C", 0.5, 1.0, 0.4211], ["C", 0.6667, 0.3333, 0.4211], ["C", 0.8333, 0.6667, 0.4211], ["C", 0.8333, 0.1667, 0.4211], ["Si", 1.0, 0.5, 0.3796], ["Si", 0.1667, 0.8333, 0.3796], ["Si", 0.0, 0.0, 0.3796], ["Si", 0.1667, 0.3333, 0.3796], ["Si", 0.3333, 0.6667, 0.3796], ["Si", 0.3333, 0.1667, 0.3796], ["Si", 0.5, 0.5, 0.3796], ["Si", 0.6667, 0.8333, 0.3796], ["Si", 0.5, 1.0, 0.3796], ["Si", 0.6667, 0.3333, 0.3796], ["Si", 0.8333, 0.6667, 0.3796], ["Si", 0.8333, 0.1667, 0.3796], ["C", 0.1667, 0.6667, 0.3658], ["C", 0.3333, 0.0, 0.3658], ["C", 0.1667, 0.1667, 0.3658], ["C", 0.3333, 0.5, 0.3658], ["C", 0.5, 0.8333, 0.3658], ["C", 0.5, 0.3333, 0.3658], ["C", 0.6667, 0.6667, 0.3658], ["C", 0.8333, 0.0, 0.3658], ["C", 0.6667, 0.1667, 0.3658], ["C", 0.8333, 0.5, 0.3658], ["C", 0.0, 0.8333, 0.3658], ["C", 0.0, 0.3333, 0.3658], ["H", 0.1667, 0.6667, 0.3424], ["H", 0.3333, 0.0, 0.3424], ["H", 0.1667, 0.1667, 0.3424], ["H", 0.3333, 0.5, 0.3424], ["H", 0.5, 0.8333, 0.3424], ["H", 0.5, 0.3333, 0.3424], ["H", 0.6667, 0.6667, 0.3424], ["H", 0.8333, 0.0, 0.3424], ["H", 0.6667, 0.1667, 0.3424], ["H", 0.8333, 0.5, 0.3424], ["H", 0.0, 0.8333, 0.3424], ["H", 0.0, 0.3333, 0.3424], ["Si", 0.0014, 0.4999, 0.9985], ["Si", 0.1701, 0.8347, 0.0015], ["Si", 0.0065, 0.9997, 0.0015], ["Si", 0.1716, 0.334, 0.9976], ["Si", 0.3339, 0.6645, 0.0003], ["Si", 0.339, 0.1664, 0.0008], ["Si", 0.5055, 0.5021, 0.9991], ["Si", 0.6698, 0.8334, 0.0004], ["Si", 0.5023, 0.9988, 0.0012], ["Si", 0.6696, 0.3329, 0.0004], ["Si", 0.8364, 0.6682, 0.9996], ["Si", 0.8371, 0.1648, 0.9991], ["C", 0.1678, 0.6652, 0.0133], ["C", 0.3371, 1.0, 0.0148], ["C", 0.1718, 0.1683, 0.0135], ["C", 0.3369, 0.4998, 0.0132], ["C", 0.502, 0.8319, 0.0137], ["C", 0.5038, 0.3349, 0.0133], ["C", 0.6702, 0.6678, 0.0135], ["C", 0.8371, 0.9997, 0.0134], ["C", 0.6703, 0.1658, 0.0136], ["C", 0.8357, 0.5006, 0.0132], ["C", 0.0022, 0.8322, 0.0147], ["C", 0.003, 0.3335, 0.0122], ["Si", 0.1663, 0.6657, 0.0549], ["Si", 0.3338, 1.0, 0.0556], ["Si", 0.1678, 0.1675, 0.0549], ["Si", 0.3338, 0.4996, 0.0547], ["Si", 0.5002, 0.8327, 0.0552], ["Si", 0.5005, 0.3338, 0.055], ["Si", 0.6672, 0.6668, 0.055], ["Si", 0.8339, 0.0, 0.0551], ["Si", 0.6676, 0.1666, 0.0551], ["Si", 0.8338, 0.5001, 0.0548], ["Si", 0.9999, 0.8328, 0.0555], ["Si", 0.0005, 0.3335, 0.0543], ["C", 0.1667, 0.5, 0.0688], ["C", 0.3333, 0.8333, 0.0688], ["C", 0.1667, 1.0, 0.0688], ["C", 0.3333, 0.3333, 0.0688], ["C", 0.5, 0.6667, 0.0688], ["C", 0.5, 0.1667, 0.0688], ["C", 0.6667, 0.5, 0.0688], ["C", 0.8333, 0.8333, 0.0688], ["C", 0.6667, 1.0, 0.0688], ["C", 0.8333, 0.3333, 0.0688], ["C", 0.0, 0.6667, 0.0688], ["C", 0.0, 0.1667, 0.0688], ["Si", 0.1667, 0.5, 0.1103], ["Si", 0.3333, 0.8333, 0.1103], ["Si", 0.1667, 1.0, 0.1103], ["Si", 0.3333, 0.3333, 0.1103], ["Si", 0.5, 0.6667, 0.1103], ["Si", 0.5, 0.1667, 0.1103], ["Si", 0.6667, 0.5, 0.1103], ["Si", 0.8333, 0.8333, 0.1103], ["Si", 0.6667, 1.0, 0.1103], ["Si", 0.8333, 0.3333, 0.1103], ["Si", 0.0, 0.6667, 0.1103], ["Si", 0.0, 0.1667, 0.1103], ["C", 0.1667, 0.6667, 0.1241], ["C", 0.3333, 0.0, 0.1241], ["C", 0.1667, 0.1667, 0.1241], ["C", 0.3333, 0.5, 0.1241], ["C", 0.5, 0.8333, 0.1241], ["C", 0.5, 0.3333, 0.1241], ["C", 0.6667, 0.6667, 0.1241], ["C", 0.8333, 0.0, 0.1241], ["C", 0.6667, 0.1667, 0.1241], ["C", 0.8333, 0.5, 0.1241], ["C", 0.0, 0.8333, 0.1241], ["C", 0.0, 0.3333, 0.1241], ["Si", 0.1667, 0.6667, 0.1654], ["Si", 0.3333, 0.0, 0.1654], ["Si", 0.1667, 0.1667, 0.1654], ["Si", 0.3333, 0.5, 0.1654], ["Si", 0.5, 0.8333, 0.1654], ["Si", 0.5, 0.3333, 0.1654], ["Si", 0.6667, 0.6667, 0.1654], ["Si", 0.8333, 0.0, 0.1654], ["Si", 0.6667, 0.1667, 0.1654], ["Si", 0.8333, 0.5, 0.1654], ["Si", 0.0, 0.8333, 0.1654], ["Si", 0.0, 0.3333, 0.1654], ["C", 1.0, 0.5, 0.1791], ["C", 0.1667, 0.8333, 0.1791], ["C", 0.0, 0.0, 0.1791], ["C", 0.1667, 0.3333, 0.1791], ["C", 0.3333, 0.6667, 0.1791], ["C", 0.3333, 0.1667, 0.1791], ["C", 0.5, 0.5, 0.1791], ["C", 0.6667, 0.8333, 0.1791], ["C", 0.5, 1.0, 0.1791], ["C", 0.6667, 0.3333, 0.1791], ["C", 0.8333, 0.6667, 0.1791], ["C", 0.8333, 0.1667, 0.1791], ["Si", 1.0, 0.5, 0.2206], ["Si", 0.1667, 0.8333, 0.2206], ["Si", 0.0, 0.0, 0.2206], ["Si", 0.1667, 0.3333, 0.2206], ["Si", 0.3333, 0.6667, 0.2206], ["Si", 0.3333, 0.1667, 0.2206], ["Si", 0.5, 0.5, 0.2206], ["Si", 0.6667, 0.8333, 0.2206], ["Si", 0.5, 1.0, 0.2206], ["Si", 0.6667, 0.3333, 0.2206], ["Si", 0.8333, 0.6667, 0.2206], ["Si", 0.8333, 0.1667, 0.2206], ["C", 0.1667, 0.6667, 0.2344], ["C", 0.3333, 0.0, 0.2344], ["C", 0.1667, 0.1667, 0.2344], ["C", 0.3333, 0.5, 0.2344], ["C", 0.5, 0.8333, 0.2344], ["C", 0.5, 0.3333, 0.2344], ["C", 0.6667, 0.6667, 0.2344], ["C", 0.8333, 0.0, 0.2344], ["C", 0.6667, 0.1667, 0.2344], ["C", 0.8333, 0.5, 0.2344], ["C", 0.0, 0.8333, 0.2344], ["C", 0.0, 0.3333, 0.2344], ["H", 0.1667, 0.6667, 0.2578], ["H", 0.3333, 0.0, 0.2578], ["H", 0.1667, 0.1667, 0.2578], ["H", 0.3333, 0.5, 0.2578], ["H", 0.5, 0.8333, 0.2578], ["H", 0.5, 0.3333, 0.2578], ["H", 0.6667, 0.6667, 0.2578], ["H", 0.8333, 0.0, 0.2578], ["H", 0.6667, 0.1667, 0.2578], ["H", 0.8333, 0.5, 0.2578], ["H", 0.0, 0.8333, 0.2578], ["H", 0.0, 0.3333, 0.2578], ["Sc", 0.2801, 0.8303, 0.8816], ["Mg", 0.3467, 0.5002, 0.9436], ["O", 0.3486, 0.7169, 0.8569], ["O", 0.3164, 0.1991, 0.7436], ["O", 0.4961, 0.5017, 0.6372], ["O", 0.7929, 0.3704, 0.8009], ["Sc", 0.4902, 0.1936, 0.7157], ["O", 0.6719, 0.84, 0.9636], ["O", 0.4957, 0.6658, 0.9145], ["O", 0.6131, 0.3906, 0.8516], ["O", 0.945, 0.4719, 0.7421], ["O", 0.8598, 0.9033, 0.799], ["Sc", 0.2054, 0.2535, 0.8183], ["Mg", 0.011, 0.6803, 0.944], ["Sc", 0.2706, 0.157, 0.8757], ["O", 0.6543, 0.7857, 0.7505], ["O", 0.7313, 0.5611, 0.9027], ["Sc", 0.3328, 0.8479, 0.6581], ["Mg", 0.9866, 0.1594, 0.6635], ["Mg", 0.1526, 0.4941, 0.7534], ["O", 0.1843, 0.3418, 0.9624], ["Mg", 0.3333, 0.6287, 0.8147], ["O", 0.6721, 0.3468, 0.6359], ["Sc", 0.1765, 0.0095, 0.9414], ["O", 0.3891, 0.2229, 0.8042], ["O", 0.8386, 0.5122, 0.6831], ["Mg", 0.6218, 0.3578, 0.8923], ["Sc", 0.5465, 0.8903, 0.7598], ["Mg", 0.9871, 0.6671, 0.6565], ["O", 0.5009, 0.993, 0.9648], ["Sc", 0.6609, 0.008, 0.6695], ["O", 0.8374, 0.1576, 0.9627], ["Mg", 0.1392, 0.1757, 0.7274], ["Sc", 0.1526, 0.9937, 0.6675], ["O", 0.7081, 0.2426, 0.91], ["O", 0.7425, 0.0871, 0.7547], ["O", 0.0747, 0.0546, 0.8484], ["O", 0.3228, 0.4955, 0.6844], ["O", 0.9914, 0.5026, 0.9621], ["Sc", 0.9689, 0.6406, 0.7157], ["O", 0.8402, 0.6737, 0.9636], ["O", 0.4765, 0.835, 0.6866], ["O", 0.4753, 0.9266, 0.9044], ["O", 0.9902, 0.2085, 0.8111], ["Mg", 0.8604, 0.0002, 0.9441], ["O", 0.599, 0.3264, 0.7489], ["O", 0.1418, 0.5649, 0.7958], ["O", 0.68, 0.1782, 0.6943], ["O", 0.5165, 0.5147, 0.9632], ["O", 0.0536, 0.2799, 0.7489], ["Mg", 0.8247, 0.8288, 0.658], ["Mg", 0.6617, 0.5001, 0.6647], ["O", 0.997, 0.5004, 0.6359], ["Mg", 0.4837, 0.4567, 0.8318], ["O", 0.3262, 0.6667, 0.6364], ["O", 0.6553, 0.8305, 0.6367], ["Mg", 0.4472, 0.369, 0.7694], ["Mg", 0.1039, 0.901, 0.8313], ["Sc", 0.3032, 0.8318, 0.719], ["O", 0.1574, 0.8349, 0.6353], ["O", 0.1101, 0.8137, 0.9104], ["Sc", 0.7738, 0.4754, 0.766], ["Sc", 0.8112, 0.3331, 0.6645], ["O", 0.8223, 0.1631, 0.6375], ["Mg", 0.6511, 0.079, 0.8847], ["O", 0.1563, 0.6762, 0.6854], ["Mg", 0.8389, 0.3238, 0.9441], ["O", 0.9777, 0.8165, 0.6854], ["Mg", 0.9719, 0.3802, 0.8038], ["Mg", 0.3283, 0.0702, 0.773], ["O", 0.6707, 0.3213, 0.9643], ["Mg", 0.7503, 0.5998, 0.8587], ["Sc", 0.5483, 0.7656, 0.8707], ["O", 0.3497, 0.1546, 0.9648], ["O", 0.1567, 0.3317, 0.6369], ["Sc", 0.7966, 0.8207, 0.7186], ["O", 0.2746, 0.9758, 0.8592], ["O", 0.6087, 0.661, 0.844], ["O", 0.4289, 0.2012, 0.9062], ["O", 0.6266, 0.5143, 0.7935], ["O", 0.128, 0.7964, 0.7402], ["O", 0.9446, 0.7527, 0.8538], ["O", 0.1668, 0.8402, 0.9659], ["Mg", 0.1963, 0.7477, 0.7764], ["O", 0.3387, 0.4506, 0.8006], ["O", 0.4977, 0.3356, 0.6871], ["Sc", 0.9798, 0.8811, 0.8878], ["O", 0.4315, 0.9974, 0.7474], ["O", 0.1182, 0.0766, 0.907], ["O", 0.8142, 0.8583, 0.9125], ["O", 0.8253, 0.6669, 0.6349], ["O", 0.9814, 0.3256, 0.6859], ["O", 0.8436, 0.6773, 0.7451], ["Sc", 0.4963, 0.666, 0.6676], ["Sc", 0.908, 0.0863, 0.7708], ["O", 0.8185, 0.9812, 0.686], ["O", 0.9925, 0.9974, 0.6365], ["Sc", 0.5205, 0.1604, 0.9396], ["O", 0.1545, 0.1648, 0.6853], ["O", 0.7128, 0.9736, 0.8615], ["O", 0.3097, 0.1581, 0.6366], ["O", 0.3213, 0.9879, 0.6879], ["O", 0.0143, 0.9994, 0.9655], ["O", 0.5167, 0.7967, 0.7989], ["Sc", 0.4949, 0.8231, 0.9408], ["Mg", 0.8819, 0.023, 0.8351], ["O", 0.3383, 0.6652, 0.9638], ["Sc", 0.6851, 0.6607, 0.9329], ["Sc", 0.6622, 0.7269, 0.7934], ["Mg", 0.0038, 0.8539, 0.7647], ["O", 0.3217, 0.7021, 0.7488], ["O", 0.9757, 0.9895, 0.7416], ["Sc", 0.3361, 0.3261, 0.6652], ["Sc", 0.1517, 0.4929, 0.6666], ["Mg", 0.8643, 0.2605, 0.7257], ["O", 0.3057, 0.3348, 0.8553], ["Mg", 0.6026, 0.3094, 0.8138], ["O", 0.67, 0.6778, 0.6855], ["O", 0.1638, 0.8998, 0.7925], ["O", 0.5052, 0.9952, 0.6357]]}, "definitions": "The barrier for holes is the channel's valence edge less the insulator's, and that for electrons is the insulator's conduction edge less the channel's. By our own rule, the glass's valence edge passes over one filled level for every 20 anions, which in oxides usually puts it 0.2 to 0.7 eV under the highest, and with nitrogen can put it further. Its conduction edge passes over up to as many empty levels that are spread over fewer than ten atoms.", "run_times": ["r²SCAN and HSE06 on the channel's crystal (8 atoms): 8 s on 16 vCPUs (Intel Xeon).", "melt, quench and vibrations of the glass with PET-MAD, 6 runs (117 atoms): 1,901 to 2,045 s each on 4 vCPUs (AMD EPYC).", "r²SCAN relaxation of the glass in the DFT code, 6 runs (117 atoms): 92 to 457 s each on 16 vCPUs (AMD EPYC, Intel Xeon).", "levels of the glass in the DFT code, once with HSE06 and twice with dielectric-dependent PBE0, 6 runs (117 atoms): 309 to 605 s each on 16 vCPUs (AMD EPYC, Intel Xeon).", "melt and quench of the insulator on the channel with PET-MAD, 10 runs (288 atoms): 1,220 to 2,086 s each on 16 vCPUs (AMD EPYC, Intel Xeon).", "r²SCAN relaxation of the stack in the DFT code, 10 runs (384 atoms): 201 to 552 s each on 16 vCPUs (Intel Xeon)."]}